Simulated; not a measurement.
{"formula": "Hf5ZnSb3", "space_group": "P6_3/mcm", "property": "electric field gradients and quadrupole couplings", "method": {"name": "r²SCAN", "program": "dft", "known_error": "In our tests on 74 crystals, 83 quadrupole couplings of various elements lay typically 10% from the measured ones, and within 25% four times in five, though small ones can be far off."}, "notes": ["The gradients are for atoms at rest. Vzz is the tensor's principal value of largest size. A coupling is the size of eQVzz/h, for the isotope's tabulated quadrupole moment Q (Stone, IAEA, INDC(NDS)-0833, 2021). A site's number counts its element's sites in the structure's order.", "Spin–orbit coupling is left out, which can move the gradients at and beside Hf and Sb. In our tests it moved some heavy elements' by next to nothing, and Bi's in Bi₂Se₃ by over half."], "caution": "Some of these results are doubtful; see the notes after them.", "values": {"sites": {"Hf1": {"Vzz_1e21_V_per_m2": -9.28, "asymmetry": 0.0, "isotope": "177Hf", "quadrupole_coupling_size_MHz": 757, "highest_NQR_line_MHz": 162}, "Hf2": {"Vzz_1e21_V_per_m2": -7.5, "asymmetry": 0.15, "isotope": "177Hf", "quadrupole_coupling_size_MHz": 611, "highest_NQR_line_MHz": 131}, "Zn": {"Vzz_1e21_V_per_m2": 0.45, "asymmetry": 0.0, "isotope": "67Zn", "quadrupole_coupling_size_MHz": 1.32, "highest_NQR_line_MHz": 0.396}, "Sb": {"Vzz_1e21_V_per_m2": -3.9, "asymmetry": 0.57, "Vzz_axis": "at right angles to c", "isotope": "121Sb", "quadrupole_coupling_size_MHz": 51.2, "highest_NQR_line_MHz": 14.6}}}, "structure": {"cell": {"a": 8.557, "c": 5.748}, "sites": [["Hf", "4d", "1/3", "2/3", 0], ["Hf", "6g", 0.2679, 0, 0.25], ["Zn", "2b", 0, 0, 0], ["Sb", "6g", 0.6137, 0, 0.25]], "relaxed_in": "r²SCAN", "starting_structure": "a calculated one from the Materials Project"}, "ground_state": {"method": "r²SCAN", "program": "dft", "energy_above_hull_meV_per_atom": 0, "magnetic_order": "none"}, "notes_on_the_results": {"notes": ["By Löwdin's projections, Sb's p orbital along the axis of Vzz holds 1.22 electrons, and the two across it 1.19 each on average. These counts move charge from anions to cations, so they compare only between sites with like neighbours, and to about 0.03 electron. In our tests an imbalance of under 0.2 electron followed the gradient poorly.", "At Hf1, Hf2 and Zn, a coarser mesh of k-points may change the gradient by up to a quarter, or by 0.04 × 10²¹ V/m² where it is small."]}, "run_times": {"this_property": ["r²SCAN single point with electric field gradients, 2 runs (18 atoms): 18 s (324 k-points) and 39 s (704 k-points) on 16 vCPUs (AMD EPYC).", "r²SCAN single point (18 atoms, 324 k-points): 29 s on 16 vCPUs (AMD EPYC).", "Together these used 23 vCPU-minutes."]}}